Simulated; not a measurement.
{"what": "The least recoil energy that knocks Mg off a surface, as in sputtering and in the ion step of plasma atomic layer etching", "surface": "bare MgO(100), then modified (O replaced by 2 F: 8 in the cell, or 5.7 per nm²)", "kick": "It's given to the Mg atom, along the outward normal.", "series": "Other records change the material, its ending, the modifier, its coverage, the kicked atoms or the angle.", "method": "Born–Oppenheimer molecular dynamics in plane-wave PAW DFT, with r²SCAN in VASP, a cutoff of 400 eV and no dipole correction. It has Γ alone, Gaussian smearing of 0.08 eV, whose free energy it follows, and the PAW files F, Mg and O.", "search": "The kicked atoms are given one common velocity, and the rest start still, at 0 K. Velocity Verlet moves them on VASP's forces, with no thermostat and a time step that keeps each move under about 0.1 Å. As bonds stretch, the electrons are solved again from spin-polarised starts, and a lower state is taken. A trial near the threshold then goes back to about where that state became the lower. The energy that it still gains is added to the outward motion of the kicked atoms and their ligands. A trial ends once the leading atom has turned back, or has come clear, with whatever it carries, by 2.5 Å more than the covalent radii's sum and at least 4 Å, or by 0.8 Å less once it's over the whole slab and pulled by under 0.2 eV/Å. One that does neither in 1.6 ps or 700 steps, or that nears the slab's next image, counts as not leaving. One that is clear counts as leaving if it has energy to spare. That is its kinetic energy along the normal, less the binding that remains and the numerical drift of the total energy, of which a hot molecule, or one with atoms that weren't kicked, is charged only its rise's share. The binding comes from the slab and the fragment calculated apart, each neutral and as it stands. Kicks are tried until one that takes it off and one that doesn't lie within 6%. That assumes that a stronger kick never does less, which can fail where the atom runs into others or can take them with it. Where that seemed likely, a weaker kick was tried too.", "limits": "This is one site and one direction, and counts only the first flight. What leaves is taken to be neutral, and the electrons stay in their lowest state that was found. Their total spin is free to change, which a real flight may be too quick for, and would then cost more. There are no vibrations, which would spread the threshold, and no spin–orbit coupling, which would lower it for a heavy open-shell atom. It isn't the ion energy at which sputtering begins, since an ion passes on only part of its energy, and that has to be turned outwards.", "check_against_measurements": "Three thresholds in r²SCAN were checked against electron-beam damage. A threshold's largest part is the energy to free an atom, which was checked by 24 elements' cohesive energies, without zero-point or spin–orbit terms. In r²SCAN those are a mean of 0.36 eV (6%) off, and the differences between elements 0.51 eV (25%), of which 94% have the right sign. The three thresholds meet the marks that were set beforehand, and those differences miss theirs, of 20%. Neither check has a surface of this sort, so it's unchecked.", "slab": "Mg₄₈F₁₆O₄₀, over 141 Å². The slab was cut from the bulk crystal, with 3 planes, of which the lowest is held. Its back is bare and relaxed. The modified layer is the lowest, in r²SCAN+rVV10 in our DFT code, of those that learned potentials proposed after 33,312 trial structures. A plasma leaves a layer that is less ordered, and often thicker. Its lattice is r²SCAN+rVV10's, from our DFT code. Its free atoms were relaxed in r²SCAN in VASP, to a largest force of 0.03 eV/Å.", "threshold_in_r²SCAN": {"eV": 13.1, "between_eV": [12.74, 13.44], "found": "where the spare energy vanishes, by interpolation", "the_Mg_leaves_just_above_it_as": "Mg", "ratio_to_the_frozen_removal_energy": 1.1}, "the_kicked_atoms": {"about": "In r²SCAN, before the kick. Bonds are judged by distance, up to 1.25 times the covalent radii's sum, but none is counted between a compound's cations, and only one for an H on a non-metal. Bader's charges scatter by about 0.1 e between like atoms.", "kicked_mass_Da": 24.3, "depth_of_the_Mg_under_the_highest_atom_Å": 0.16, "bonds_to_the_rest_Å": {"Mg–O": [1.97], "Mg–F": [1.94, 1.94, 1.95, 1.95]}, "Bader_charges_e": {"the_kicked_Mg": 1.69, "mean_of_the_atoms_that_hold_it": {"F": -0.87, "O": -1.65}}, "the_slab's_gap_on_these_k_points_eV": 4.0}, "frozen_removal_energy": {"about": "The energy to take the kicked atoms far away with every atom frozen, theirs and the slab's, as single points on the r²SCAN structure. The slab and the free atoms are each neutral, and each the lowest that a few starting spins led to. The other methods start from r²SCAN's electronic states, and only rVV10 has long-range dispersion. Nothing relaxes, so it's more than a desorption energy.", "eV": {"r²SCAN": 11.97, "r²SCAN+rVV10": 12.1, "PBEsol": 11.26, "RPBE": 10.08, "HSE06": 12.48}, "the_methods": "agree that it costs energy", "spread_eV": 2.4, "spread_%_of_r²SCAN's": 20.1, "moments_in_r²SCAN_μB": {"free Mg": 0, "the slab that is left": 1.94}}, "trials_in_r²SCAN": [{"kick_eV": 12.74, "outcome": "Mg comes clear, but would fall back", "after_fs": 125, "steps_calculated": 64, "highest_rise_Å": 4.76, "kinetic_energy_along_the_normal_eV": 0.18, "binding_that_remains_eV": 0.83, "spare_eV": -0.63, "gained_by_changes_of_spin_state_eV": 0.01, "drift_of_the_total_energy_%_of_the_kick": -0.2}, {"kick_eV": 13.44, "outcome": "Mg leaves", "after_fs": 95, "steps_calculated": 56, "highest_rise_Å": 4.87, "kinetic_energy_along_the_normal_eV": 0.98, "binding_that_remains_eV": 0.48, "spare_eV": 0.48, "gained_by_changes_of_spin_state_eV": 0.04, "drift_of_the_total_energy_%_of_the_kick": 0.2}, {"kick_eV": 17.06, "outcome": "Mg leaves", "after_fs": 57, "steps_calculated": 53, "highest_rise_Å": 4.65, "kinetic_energy_along_the_normal_eV": 5.01, "binding_that_remains_eV": 0.6, "spare_eV": 4.37, "gained_by_changes_of_spin_state_eV": 0.04, "drift_of_the_total_energy_%_of_the_kick": 0.2}], "the_slowest_flight_that_left": {"about": "In r²SCAN, after the kick of 13.44 eV. The rise, the kinetic energy and the pull are along the normal, for the centre of mass of the kicked atoms with any ligands that hung on them, less any that have broken away. Their moment is that within the PAW spheres, which hold only part of it.", "columns": ["fs", "rise_Å", "kinetic_energy_eV", "the_cell's_potential_energy_eV", "pull_back_eV_per_Å", "moment_μB"], "rows": [[5.29, 0.54, 12.44, 1.01, 3.1, 0.0], [10.91, 1.07, 10.28, 3.04, 4.95, 0.0], [16.14, 1.52, 8.01, 5.01, 4.77, 0.06], [23.41, 2.05, 5.66, 6.94, 3.99, 0.12], [32.16, 2.58, 3.83, 8.44, 2.82, 0.19], [40.87, 3.02, 2.77, 9.63, 2.06, 0.22], [53.37, 3.55, 1.87, 10.43, 1.35, 0.2], [68.48, 4.09, 1.32, 10.57, 0.73, 0.16], [82.92, 4.53, 1.08, 11.26, 0.37, 0.12]], "hardest_pull_eV_per_Å": 5.42, "at_a_rise_of_Å": 1.34, "as_Mg_comes_clear": {"angle_from_the_normal_deg": 8, "kinetic_energy_of_its_sideways_motion_eV": 0.02, "kinetic_energy_of_the_slab_eV": 1.13, "largest_move_of_an_atom_of_the_slab_Å": 0.67}}, "least_energy_of_a_particle_that_could_give_the_kick": {"about": "By the kinematics of one elastic head-on collision, from the r²SCAN threshold. They hold only for one direct hit from behind the atom, as by an electron that has crossed a thin foil, and aren't thresholds for a plasma's ions.", "an_ion_eV": {"He": 27.1, "Ne": 13.3, "Ar": 14.0, "Kr": 18.8, "Xe": 24.9}, "an_electron_keV": 129.0}, "tests_of_the_method": {"The frozen removal energy in r²SCAN on a shifted 2×2 mesh": {"eV": 11.98, "difference_eV": 0.02, "difference_%": 0.1}}, "structure": {"about": "In Å, with atoms counted from 0.", "cell": [[11.866, 0.0, 0.0], [0.0, 11.866, 0.0], [0.0, 0.0, 20.4]], "symbols": ["Mg", "Mg", "Mg", "Mg", "Mg", "Mg", "Mg", "Mg", "Mg", "Mg", "Mg", "Mg", "Mg", "Mg", "Mg", "Mg", "O", "O", "O", "O", "O", "O", "O", "O", "O", "O", "O", "O", "O", "O", "O", "O", "Mg", "Mg", "Mg", "Mg", "O", "O", "O", "O", "Mg", "Mg", "Mg", "Mg", "O", "O", "F", "F", "F", "F", "Mg", "Mg", "Mg", "Mg", "O", "O", "O", "O", "Mg", "Mg", "Mg", "Mg", "O", "O", "F", "F", "F", "F", "Mg", "Mg", "Mg", "Mg", "O", "O", "O", "O", "Mg", "Mg", "Mg", "Mg", "O", "O", "F", "F", "F", "F", "Mg", "Mg", "Mg", "Mg", "O", "O", "O", "O", "Mg", "Mg", "Mg", "Mg", "O", "O", "F", "F", "F", "F"], "positions": [[11.847, 11.859, 2.04], [11.847, 2.96, 2.04], [11.847, 5.926, 2.04], [11.847, 8.892, 2.04], [2.948, 11.859, 2.04], [2.948, 2.96, 2.04], [2.948, 5.926, 2.04], [2.948, 8.892, 2.04], [5.915, 11.859, 2.04], [5.915, 2.96, 2.04], [5.915, 5.926, 2.04], [5.915, 8.892, 2.04], [8.881, 11.859, 2.04], [8.881, 2.96, 2.04], [8.881, 5.926, 2.04], [8.881, 8.892, 2.04], [1.464, 1.476, 2.0], [1.464, 4.442, 2.0], [1.464, 7.408, 2.0], [1.464, 10.375, 2.0], [4.431, 1.476, 2.0], [4.431, 4.442, 2.0], [4.431, 7.408, 2.0], [4.431, 10.375, 2.0], [7.397, 1.476, 2.0], [7.397, 4.442, 2.0], [7.397, 7.408, 2.0], [7.397, 10.375, 2.0], [10.364, 1.476, 2.0], [10.364, 4.442, 2.0], [10.364, 7.408, 2.0], [10.364, 10.375, 2.0], [1.474, 1.476, 4.107], [4.52, 1.476, 4.139], [7.312, 1.476, 4.145], [10.351, 1.476, 4.087], [11.858, 11.859, 4.135], [2.936, 11.858, 4.168], [5.914, 11.858, 4.063], [8.878, 11.858, 4.133], [11.765, 11.858, 6.215], [2.948, 11.859, 6.212], [1.448, 10.375, 8.271], [8.972, 11.858, 6.156], [10.375, 1.475, 6.201], [13.301, 10.376, 6.302], [7.697, 10.375, 6.227], [2.716, 8.892, 8.331], [4.185, 13.342, 6.17], [0.21, 11.859, 8.423], [1.474, 4.443, 4.107], [4.52, 4.442, 4.139], [7.312, 4.442, 4.145], [10.351, 4.442, 4.087], [11.858, 14.825, 4.134], [2.936, 14.825, 4.168], [5.914, 14.824, 4.063], [8.878, 14.825, 4.133], [11.765, 14.824, 6.215], [2.948, 14.825, 6.212], [1.448, 13.342, 8.271], [8.972, 14.824, 6.156], [10.375, 4.442, 6.201], [13.301, 13.342, 6.302], [7.697, 13.341, 6.227], [2.716, 11.859, 8.331], [4.185, 16.308, 6.17], [0.211, 14.825, 8.426], [1.474, 7.409, 4.107], [4.52, 7.408, 4.139], [7.312, 7.408, 4.145], [10.352, 7.409, 4.087], [11.858, 17.791, 4.135], [2.936, 17.791, 4.168], [5.914, 17.791, 4.063], [8.878, 17.791, 4.133], [11.765, 17.79, 6.215], [2.948, 17.791, 6.212], [1.448, 16.308, 8.271], [8.972, 17.79, 6.156], [10.375, 7.408, 6.202], [13.301, 16.308, 6.302], [7.697, 16.307, 6.227], [2.716, 14.825, 8.33], [4.185, 19.274, 6.17], [0.21, 17.791, 8.423], [1.474, 10.375, 4.107], [4.52, 10.375, 4.139], [7.312, 10.375, 4.145], [10.352, 10.375, 4.087], [11.858, 20.758, 4.135], [2.936, 20.758, 4.168], [5.914, 20.757, 4.063], [8.878, 20.758, 4.133], [11.765, 20.757, 6.215], [2.948, 20.758, 6.212], [1.447, 19.274, 8.271], [8.972, 20.757, 6.156], [10.375, 10.375, 6.201], [13.301, 19.275, 6.302], [7.697, 19.274, 6.227], [2.716, 17.791, 8.331], [4.185, 22.241, 6.17], [0.21, 20.758, 8.423]], "held_atoms": [0, 1, 2, 3, 4, 5, 6, 7, 8, 9, 10, 11, 12, 13, 14, 15, 16, 17, 18, 19, 20, 21, 22, 23, 24, 25, 26, 27, 28, 29, 30, 31], "kicked_atoms": [42], "direction_of_the_kick": [0, 0, 1], "moves_of_over_0.2_Å_by_the_end_of_the_trial_at_13.44_eV": {"Mg 40": [0.0, 0.01, 0.29], "Mg 41": [-0.02, -0.05, 0.46], "Mg 42": [-0.18, -0.01, 4.87], "O 45": [-0.02, 0.0, 0.26], "F 47": [0.35, -0.35, 0.09], "F 49": [-0.27, 0.32, 0.51], "Mg 60": [-0.02, -0.09, 0.34], "O 63": [-0.06, -0.07, 0.2], "F 65": [0.35, 0.34, 0.09], "Mg 94": [0.01, -0.01, 0.28], "Mg 95": [-0.02, 0.04, 0.45], "Mg 96": [-0.01, 0.09, 0.34], "O 99": [-0.05, 0.06, 0.2], "F 103": [-0.27, -0.33, 0.52]}}, "run_times": ["r²SCAN relaxation in VASP (104 atoms): 355 s on 32 vCPUs (AMD EPYC).", "single point in VASP (r²SCAN), 7 runs (103 to 104 atoms): 76 to 1,596 s each on 32 vCPUs (AMD EPYC, Intel Xeon).", "single points of a free atom or molecule in VASP, in several spin states (r²SCAN) (1 atoms): 22 s on 16 vCPUs (AMD EPYC).", "a leg of a r²SCAN trajectory in VASP, 7 runs (104 atoms): 2,206 to 5,235 s each on 32 vCPUs (AMD EPYC, Intel Xeon).", "single points in VASP (r²SCAN, r²SCAN+rVV10, PBEsol, RPBE), 2 runs (103 to 104 atoms): 115 to 484 s each on 32 vCPUs (AMD EPYC, Intel Xeon).", "single points of a free atom or molecule in VASP, in several spin states (r²SCAN, r²SCAN+rVV10, PBEsol, RPBE) (1 atoms): 121 s on 16 vCPUs (Intel Xeon).", "r²SCAN single point in VASP, with Bader's charges by critic2 (104 atoms): 78 s on 32 vCPUs (AMD EPYC).", "single points in VASP (r²SCAN, HSE06), 2 runs (103 to 104 atoms): 319 to 899 s each on 32 vCPUs (AMD EPYC, Intel Xeon).", "single points of a free atom or molecule in VASP, in several spin states (r²SCAN, HSE06) (1 atoms): 31 s on 16 vCPUs (AMD EPYC)."]}